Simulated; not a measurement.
{"formula": "Rb4Ce3InS8", "space_group": "R-3m", "property": "band gap", "method": {"name": "HSE06, without phonons or spin–orbit coupling", "program": "dft", "known_error": "We have no test on such magnets, and in our tests on 44 magnetic insulators of 3d metals HSE06 missed the measured gap by 0.7 eV on average."}, "notes": ["Whether the gap is direct is left open, since the calculated cell is nearly 4 copies of a smaller one, whose bands it folds together.", "HSE06 with spin–orbit coupling isn't set up here for magnets.", "Spin–orbit coupling, which is left out, splits a partly filled f shell, and may change this gap markedly.", "The remaining notes are on the crystal's structure and ground state.", "r²SCAN leaves the 4f electron of trivalent Ce at the Fermi level, which can make an insulator a metal. A partly filled 4f shell has several states in r²SCAN, and a calculation can end in one that is up to 0.1 eV per atom above the lowest.", "r²SCAN+rVV10 can give a metal moments that are too large, or that the real one lacks, and can choose the wrong order."], "caution": "The crystal's structure or ground state is in some doubt; see the notes after the results.", "structure": {"cell": {"a": 8.316, "c": 22.867}, "sites": [["Rb", "3a", 0, 0, 0], ["Rb", "9e", 0.5, 0, 0], ["Ce", "9d", 0.5, 0, 0.5], ["In", "3b", 0, 0, 0.5], ["S", "6c", 0, 0, 0.2335], ["S", "18h", 0.1731, 0.8269, 0.1013]], "relaxed_in": "r²SCAN+rVV10", "starting_structure": "a calculated one from the Alexandria database"}, "values": {"band_gap_eV": 1.63, "gap_type": null, "least_direct_gap_eV": null, "band_gap_with_spin_orbit_eV": null}, "ground_state": {"method": "r²SCAN+rVV10", "program": "dft", "energy_above_hull_meV_per_atom": 50, "band_gap_eV": 0.0, "magnetic_order": "ferromagnetic", "kind_of_order_is_decided_in_this_method": false}, "notes_on_the_results": {"notes": ["The structure was relaxed as a metal's, since r²SCAN+rVV10 leaves it no gap.", "The remaining notes are on the crystal's structure and ground state.", "The magnetic order is undecided, since the lowest states are too close to rank with confidence."]}, "run_times": {"this_property": ["HSE06 single point with band energies (16 atoms, 50 k-points, bands at 3 k-points, spin-polarised): 7.5 min on 16 vCPUs (Intel Xeon)."]}}